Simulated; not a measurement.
{"material": "Sn(100) on Pb-ended PbTiO₃(100) (tetragonal perovskite structure)", "family": "metal films on oxides and halides", "design": {"metal": "Sn(100)", "substrate": "PbTiO3(100):Pb"}, "interface": "Sn(100) on Pb-ended PbTiO₃(100) (tetragonal perovskite structure)", "metal_structure": "β-tin", "model": "A clean film on a clean face, at 0 K. It is strained to a common cell with at least six of its atoms to a layer, and never to a smaller one or a multiple of that, even where the two lattices match, so it usually meets the face at many different sites. The work of adhesion is the work to part them, or twice the metal's surface energy if that is less. The contact angle follows from it by the Young–Dupré equation.", "method": "r²SCAN+rVV10 with PAW, in the DFT code. The learned potential PET-MAD searched for the face's reconstruction and the film's placing, and DFT relaxed the lowest that it found, with the ceramic's lower half held and the film's outer layers rigid. There is no dipole correction. Each material's crystal, the ceramic's surface energy and the metal's were calculated once beforehand, and aren't among this design's timed runs. The crystals are from the DFT code, and a surface energy whose method isn't given above is from the DFT code.", "check_against_measurements": {"summary": "The work of adhesion was compared with published wetting, mostly read at second hand (Harding 1970, Ogino 1973, Li 1992, Gladkikh 2015, and others). Nearly all is of liquid drops, whose works were divided by 0.78, the median ratio of the liquids' measured tensions to the calculated surface energies. On 46 pairs, changes were 0.73 J/m² off, against 0.84 for predicting none, but changes of substrate alone were no better than predicting none, and Fe, Co and Ni on silica came out about 1 J/m² too low. So the least change is supported only for a change of metal. A single contact angle, fitted to all pairs, does better, at 0.60. Pairs that reacted in the laboratory were left out, though some are allowed here, such as Ti on MgO. The angle was not scored, and the height and the barrier are unchecked. Three pairs that were found later, on Y₂O₃ and BaTiO₃, were missed by 0.4 to 0.6 J/m², and leave those figures nearly as they are. Only 16 of the listed crystals were compared, so the rest are unchecked, as are films of Sb, Bi and compounds.", "properties": {"work of adhesion": {"bar": "missed, with an error in a change of 0.73 J/m² where at most 0.45 was allowed, and 73% of signs right where 80% were needed", "least_change_taken_as_resolved": "0.8 J/m²"}}, "failed": {"a work of adhesion's change between two substrates": "an error in a change of 0.68 J/m², against a bar of 0.45 and 0.60 for predicting no change"}}, "known_limit": "The work to part is the strained film's, while the metal's surface energy is the unstrained one. The contact angle, the cap on the work of adhesion and any interface energy therefore mix the two, and may be biased where the strain changes the film's area by over 5%, as it does in this cell. The size of that bias wasn't calculated.", "warnings": ["This face's ending names its highest atoms, or an ionic crystal's highest cation, which needn't make up its whole outer plane.", "There is no Hubbard U, and no spin unless the metal is a magnet, so electrons that pass to the oxide's cations are poorly described.", "There is no spin–orbit coupling, which weakens the bonds of metallic bismuth, and lowers the conduction edge of a compound of lead or bismuth."], "work_of_adhesion_J_per_m2": 0.46, "work_to_part_J_per_m2": 0.46, "work_to_part_before_sides_relax_J_per_m2": 0.63, "work_to_part_by_PET_MAD_J_per_m2": 0.15, "given_back_as_sides_relax_J_per_m2": {"film": 0.07, "ceramic": 0.09}, "contact_angle_degrees": null, "metal_surface_energy_J_per_m2": 0.59, "ceramic_surface_energy_mean_of_both_faces_J_per_m2": 1.07, "first_layer_above_highest_ceramic_atom_angstrom": 3.01, "first_layer_to_nearest_ceramic_atom": {"Sn–Ti": {"least_angstrom": 4.1, "mean_angstrom": 5.29, "film_atoms": 10, "film_atoms_near_the_least": 1, "near_means_within_angstrom": 0.35}, "Sn–O": {"least_angstrom": 2.13, "mean_angstrom": 3.56, "film_atoms": 10, "film_atoms_near_the_least": 1, "near_means_within_angstrom": 0.35}, "Sn–Pb": {"least_angstrom": 3.41, "mean_angstrom": 3.62, "film_atoms": 10, "film_atoms_near_the_least": 7, "near_means_within_angstrom": 0.35}}, "in_the_top_angstrom_of_a_cell_of_the_bare_face": "1 Pb and 1 O", "area_angstrom2": 98.0, "film_principal_strains": [0.0408, 0.0172], "angle_as_laid_between_film_shortest_in_plane_bond_and_face_shortest_repeat_degrees": 60.5, "k_mesh": [3, 3, 1], "electron_barrier_with_HSE06_edges_eV": 1.29, "ceramic_HSE06_gap_on_its_mesh_eV": 2.92, "barrier_range_over_the_middle_atoms_eV": 0.22, "barrier_definition": "The bulk's HSE06 conduction edge, lined up on the electrostatic potential at the slab's middle atoms, less the slab's r²SCAN+rVV10 Fermi level. The range is the span of those atoms' line-ups. That span is between single sites of a thin, relaxed slab, and isn't the mean's error. In 173 test designs the innermost atoms alone moved the mean by at most about 0.25 eV.", "crystals": ["PbTiO₃ is indexed in P4mm, with a = 3.874 Å, c = 4.215 Å, as DFT relaxed it. It started from the Crystallography Open Database's entry 2107521, which PET-MAD relaxed first."], "structure_relaxed_by_PET_MAD": {"cell_angstrom": [[7.749, 4.215, 0.0], [-7.749, 8.43, 0.0], [0.0, 0.0, 32.652]], "elements": ["Ti", "Ti", "Ti", "Ti", "Ti", "Ti", "O", "O", "O", "O", "O", "O", "O", "O", "O", "O", "O", "O", "Pb", "Pb", "Pb", "Pb", "Pb", "Pb", "O", "O", "O", "O", "O", "O", "Ti", "Ti", "Ti", "Ti", "Ti", "Ti", "O", "O", "O", "O", "O", "O", "O", "O", "O", "O", "O", "O", "Pb", "Pb", "Pb", "Pb", "Pb", "Pb", "O", "O", "O", "O", "O", "O", "Ti", "Ti", "Ti", "Ti", "Ti", "Ti", "O", "O", "O", "O", "O", "O", "O", "O", "O", "O", "O", "O", "Pb", "Pb", "Pb", "Pb", "Pb", "Pb", "O", "O", "O", "O", "O", "O", "Sn", "Sn", "Sn", "Sn", "Sn", "Sn", "Sn", "Sn", "Sn", "Sn", "Sn", "Sn", "Sn", "Sn", "Sn", "Sn", "Sn", "Sn", "Sn", "Sn", "Sn", "Sn", "Sn", "Sn", "Sn", "Sn", "Sn", "Sn", "Sn", "Sn", "Sn", "Sn", "Sn", "Sn", "Sn", "Sn", "Sn", "Sn", "Sn", "Sn"], "positions_angstrom": [[-1.937, 6.157, 5.698], [-1.937, 10.372, 5.698], [1.937, 1.942, 5.698], [1.937, 6.157, 5.698], [1.937, 10.372, 5.698], [5.811, 6.157, 5.698], [-1.938, 7.908, 5.649], [5.811, 3.693, 5.649], [1.937, 3.693, 5.649], [1.937, 7.908, 5.649], [-5.812, 7.908, 5.649], [-1.938, 3.693, 5.649], [-3.875, 5.837, 5.5], [-3.875, 10.052, 5.5], [-0.0, 1.622, 5.5], [-0.0, 5.837, 5.5], [-0.0, 10.052, 5.5], [3.874, 5.837, 5.5], [3.874, 8.373, 7.38], [-3.874, 8.373, 7.38], [0.0, 12.588, 7.38], [-0.0, 4.158, 7.38], [-0.0, 8.373, 7.38], [3.874, 4.158, 7.38], [-1.938, 5.849, 7.504], [-1.938, 10.064, 7.504], [1.937, 1.634, 7.504], [1.937, 5.849, 7.504], [1.937, 10.064, 7.504], [5.811, 5.849, 7.504], [-1.937, 6.181, 9.474], [-1.937, 10.396, 9.474], [1.937, 1.966, 9.474], [1.937, 6.181, 9.474], [1.937, 10.396, 9.474], [5.812, 6.181, 9.474], [-1.937, 7.945, 9.474], [5.812, 3.73, 9.474], [1.937, 3.73, 9.474], [1.937, 7.945, 9.474], [-5.812, 7.945, 9.474], [-1.937, 3.73, 9.474], [-3.874, 5.821, 9.474], [-3.874, 10.036, 9.474], [-0.0, 1.606, 9.474], [0.0, 5.821, 9.474], [0.0, 10.036, 9.474], [3.874, 5.821, 9.474], [-3.854, 4.261, 11.37], [-3.883, 8.47, 11.37], [0.002, 0.036, 11.37], [-0.005, 4.261, 11.37], [0.013, 8.462, 11.354], [3.878, 4.247, 11.361], [-1.938, 5.834, 11.389], [-1.936, 10.06, 11.432], [1.961, 1.596, 11.397], [1.938, 5.81, 11.382], [1.919, 10.035, 11.398], [5.811, 5.797, 11.388], [-1.935, 6.222, 13.394], [-1.93, 10.367, 13.411], [1.936, 2.001, 13.391], [1.946, 6.183, 13.37], [1.953, 10.383, 13.397], [5.82, 6.21, 13.378], [-1.939, 7.999, 13.438], [5.822, 3.69, 13.431], [1.935, 3.767, 13.38], [1.898, 7.963, 13.363], [-5.771, 7.944, 13.417], [-1.922, 3.759, 13.364], [-3.86, 5.802, 13.341], [-3.86, 10.01, 13.42], [0.007, 1.581, 13.328], [-0.003, 5.822, 13.341], [-0.006, 10.006, 13.432], [3.881, 5.809, 13.347], [-3.804, 4.378, 15.287], [-4.011, 8.529, 15.24], [-0.007, 0.188, 15.256], [0.005, 4.406, 15.261], [0.159, 8.45, 15.202], [3.878, 4.435, 15.28], [-1.927, 5.793, 15.224], [-1.949, 10.023, 15.452], [1.91, 1.586, 15.225], [1.916, 5.821, 15.219], [1.995, 9.949, 15.232], [5.822, 5.803, 15.211], [-1.776, 10.299, 17.571], [1.18, 9.587, 18.55], [3.104, 2.689, 18.658], [-3.359, 4.509, 18.701], [-0.211, 3.574, 18.739], [-2.502, 7.405, 18.616], [0.581, 6.517, 18.607], [-5.634, 8.249, 18.646], [3.653, 5.76, 18.616], [6.743, 4.884, 18.629], [-4.214, 7.863, 21.311], [-1.112, 7.023, 21.309], [0.427, 0.261, 21.306], [1.976, 6.174, 21.31], [5.061, 5.327, 21.309], [-3.05, 10.706, 21.267], [-0.085, 9.891, 21.274], [1.511, 3.14, 21.334], [3.001, 9.064, 21.355], [-1.65, 3.998, 21.358], [-2.166, 10.463, 24.218], [0.933, 9.62, 24.218], [2.483, 2.876, 24.218], [-3.716, 4.562, 24.218], [-0.617, 3.719, 24.218], [-2.166, 7.302, 24.218], [0.933, 6.459, 24.218], [-5.266, 8.145, 24.218], [4.033, 5.616, 24.218], [7.132, 4.773, 24.218], [-4.491, 7.934, 27.152], [-1.392, 7.091, 27.152], [0.158, 0.347, 27.152], [1.708, 6.248, 27.152], [4.807, 5.405, 27.152], [-2.941, 10.674, 27.152], [0.158, 9.831, 27.152], [1.708, 3.087, 27.152], [3.258, 8.988, 27.152], [-1.392, 3.93, 27.152]]}, "structure_relaxed_by_DFT": {"cell_angstrom": [[7.749, 4.215, 0.0], [-7.749, 8.43, 0.0], [0.0, 0.0, 32.652]], "elements": ["Ti", "Ti", "Ti", "Ti", "Ti", "Ti", "O", "O", "O", "O", "O", "O", "O", "O", "O", "O", "O", "O", "Pb", "Pb", "Pb", "Pb", "Pb", "Pb", "O", "O", "O", "O", "O", "O", "Ti", "Ti", "Ti", "Ti", "Ti", "Ti", "O", "O", "O", "O", "O", "O", "O", "O", "O", "O", "O", "O", "Pb", "Pb", "Pb", "Pb", "Pb", "Pb", "O", "O", "O", "O", "O", "O", "Ti", "Ti", "Ti", "Ti", "Ti", "Ti", "O", "O", "O", "O", "O", "O", "O", "O", "O", "O", "O", "O", "Pb", "Pb", "Pb", "Pb", "Pb", "Pb", "O", "O", "O", "O", "O", "O", "Sn", "Sn", "Sn", "Sn", "Sn", "Sn", "Sn", "Sn", "Sn", "Sn", "Sn", "Sn", "Sn", "Sn", "Sn", "Sn", "Sn", "Sn", "Sn", "Sn", "Sn", "Sn", "Sn", "Sn", "Sn", "Sn", "Sn", "Sn", "Sn", "Sn", "Sn", "Sn", "Sn", "Sn", "Sn", "Sn", "Sn", "Sn", "Sn", "Sn"], "positions_angstrom": [[-1.937, 6.157, 5.698], [-1.937, 10.372, 5.698], [1.937, 1.942, 5.698], [1.937, 6.157, 5.698], [1.937, 10.372, 5.698], [5.811, 6.157, 5.698], [-1.938, 7.908, 5.649], [5.811, 3.693, 5.649], [1.937, 3.693, 5.649], [1.937, 7.908, 5.649], [-5.812, 7.908, 5.649], [-1.938, 3.693, 5.649], [-3.875, 5.837, 5.5], [-3.875, 10.052, 5.5], [-0.0, 1.622, 5.5], [-0.0, 5.837, 5.5], [-0.0, 10.052, 5.5], [3.874, 5.837, 5.5], [3.874, 8.373, 7.38], [-3.874, 8.373, 7.38], [0.0, 12.588, 7.38], [0.0, 4.158, 7.38], [0.0, 8.373, 7.38], [3.874, 4.158, 7.38], [-1.938, 5.849, 7.504], [-1.938, 10.064, 7.504], [1.937, 1.634, 7.504], [1.937, 5.849, 7.504], [1.937, 10.064, 7.504], [5.811, 5.849, 7.504], [-1.937, 6.181, 9.474], [-1.937, 10.396, 9.474], [1.937, 1.966, 9.474], [1.937, 6.181, 9.474], [1.937, 10.396, 9.474], [5.812, 6.181, 9.474], [-1.937, 7.945, 9.474], [5.812, 3.73, 9.474], [1.937, 3.73, 9.474], [1.937, 7.945, 9.474], [-5.812, 7.945, 9.474], [-1.937, 3.73, 9.474], [-3.874, 5.821, 9.474], [-3.874, 10.036, 9.474], [0.0, 1.606, 9.474], [0.0, 5.821, 9.474], [0.0, 10.036, 9.474], [3.874, 5.821, 9.474], [-3.86, 4.246, 11.353], [-3.88, 8.458, 11.358], [0.004, 0.027, 11.356], [-0.008, 4.249, 11.356], [0.008, 8.452, 11.343], [3.88, 4.239, 11.353], [-1.936, 5.834, 11.375], [-1.936, 10.058, 11.412], [1.957, 1.604, 11.385], [1.94, 5.815, 11.372], [1.921, 10.036, 11.381], [5.811, 5.802, 11.376], [-1.938, 6.216, 13.368], [-1.932, 10.371, 13.381], [1.938, 2.009, 13.366], [1.944, 6.18, 13.348], [1.949, 10.375, 13.372], [5.822, 6.207, 13.359], [-1.952, 7.998, 13.396], [5.822, 3.7, 13.389], [1.933, 3.78, 13.359], [1.904, 7.966, 13.331], [-5.773, 7.945, 13.392], [-1.925, 3.763, 13.339], [-3.863, 5.806, 13.302], [-3.866, 10.024, 13.371], [0.008, 1.594, 13.294], [-0.005, 5.834, 13.31], [-0.006, 10.013, 13.383], [3.879, 5.82, 13.32], [-3.8, 4.365, 15.224], [-4.015, 8.518, 15.176], [0.005, 0.184, 15.2], [0.003, 4.404, 15.222], [0.149, 8.444, 15.147], [3.869, 4.444, 15.249], [-1.934, 5.799, 15.202], [-1.949, 10.02, 15.384], [1.908, 1.594, 15.2], [1.91, 5.834, 15.2], [1.999, 9.956, 15.203], [5.828, 5.815, 15.19], [-1.773, 10.326, 17.481], [1.199, 9.602, 18.319], [3.016, 2.693, 18.51], [-3.476, 4.546, 18.61], [-0.081, 3.536, 18.633], [-2.592, 7.415, 18.452], [0.455, 6.549, 18.445], [-5.748, 8.269, 18.56], [3.6, 5.788, 18.47], [6.602, 4.939, 18.439], [-4.24, 7.876, 21.178], [-1.193, 7.05, 21.152], [0.326, 0.275, 21.147], [1.9, 6.184, 21.128], [5.02, 5.345, 21.155], [-3.108, 10.728, 21.098], [-0.09, 9.884, 21.032], [1.446, 3.138, 21.244], [2.928, 9.076, 21.244], [-1.672, 4.009, 21.195], [-2.19, 10.472, 24.067], [0.91, 9.629, 24.067], [2.46, 2.885, 24.067], [-3.74, 4.571, 24.067], [-0.64, 3.728, 24.067], [-2.19, 7.31, 24.067], [0.91, 6.468, 24.067], [-5.289, 8.153, 24.067], [4.009, 5.624, 24.067], [7.109, 4.782, 24.067], [-4.514, 7.943, 27.001], [-1.415, 7.1, 27.001], [0.135, 0.356, 27.001], [1.685, 6.257, 27.001], [4.784, 5.414, 27.001], [-2.965, 10.682, 27.001], [0.135, 9.839, 27.001], [1.685, 3.095, 27.001], [3.234, 8.996, 27.001], [-1.415, 3.938, 27.001]]}, "notes_on_the_results": {"why_null": "Values of contact_angle_degrees that aren't known to be sound are left out."}, "run_times": ["search of a film's placings with PET-MAD (130 atoms): 185 s on 16 vCPUs (AMD EPYC).", "r²SCAN+rVV10 relaxation of a slab, 5 runs (40 to 130 atoms): 60 to 350 s each on 16 vCPUs (AMD EPYC).", "r²SCAN+rVV10 relaxation of a joined cell (130 atoms): 308 s on 16 vCPUs (AMD EPYC).", "r²SCAN+rVV10 relaxation of a bare slab, 2 runs (90 atoms): 110 to 466 s each on 16 vCPUs (AMD EPYC, Intel Xeon).", "r²SCAN+rVV10 relaxation of a bare film in the DFT code, 2 runs (40 atoms): 84 to 252 s each on 16 vCPUs (AMD EPYC).", "r²SCAN+rVV10 single point of a crystal (5 atoms): 5 s on 16 vCPUs (AMD EPYC).", "HSE06 single point of a crystal (5 atoms): 7 s on 16 vCPUs (AMD EPYC).", "r²SCAN+rVV10 single point of a joined cell (130 atoms): 106 s on 16 vCPUs (AMD EPYC)."]}